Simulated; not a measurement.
{"formula": "LaAg2Au2", "space_group": "I4/mmm", "property": "plasma frequency and Fermi velocity", "method": {"name": "r²SCAN", "program": "The DFT code and BoltzTraP2 26.3.1", "known_error": "In our tests on 28 metals, its plasma frequencies missed the measured ones by 13% in the median and were mostly too high, most of all in the magnets Fe and FeSn, at 1.7 and 2.6 times the measured."}, "notes": ["BoltzTraP2 interpolated the bands from 180 irreducible k-points. The sums over the Fermi surface are at 300 K, without spin–orbit coupling. The plasma frequency is Drude's, unscreened. All electrons are taken to have one mean free path λ, which isn't calculated. Correlations that make electrons heavier are left out."], "structure": {"cell": {"a": 4.074, "c": 13.339}, "sites": [["La", "2a", 0, 0, 0], ["Ag", "4d", 0, 0.5, 0.25], ["Au", "4e", 0, 0, 0.3961]], "relaxed_in": "r²SCAN", "starting_structure": "a calculated one from the Alexandria database"}, "values": {"plasma_frequency_eV": 4.73, "rms_fermi_velocity_1e5_m_per_s": 7.05, "resistivity_times_mean_free_path_1e-16_ohm_m2": 16.3, "lowest_plasma_frequency_eV": 4.18, "highest_plasma_frequency_eV": 5.67, "resistivity_times_mean_free_path_along_best_axis_1e-16_ohm_m2": 11.9, "resistivity_times_mean_free_path_along_worst_axis_1e-16_ohm_m2": 20.0}, "ground_state": {"method": "r²SCAN", "program": "dft", "energy_above_hull_meV_per_atom": 47, "magnetic_order": "none"}, "notes_on_the_results": {"notes": ["The plasma frequency is 4.18 eV in the ab plane and 5.67 along c, with a root mean square of 4.73. On their own k-mesh, these sums have 0.38 states per eV and atom at the Fermi level.", "The resistivity times λ is 20.0 × 10⁻¹⁶ Ω m² in the ab plane and 11.9 along c, with a harmonic mean of 16.3."]}, "run_times": {"this_property": ["r²SCAN single point with band energies, 3 runs (5 atoms, 400 k-points): from 13 s (bands at 87 k-points) to 26 s (bands at 320 k-points) on 4 vCPUs (AMD EPYC), summing to 52 s.", "BoltzTraP2, band interpolation and Boltzmann transport, 2 runs (5 atoms): 10 s (4 bands, 180 irreducible k-points) and 11 s (5 bands, 87 irreducible k-points) on 4 vCPUs (AMD EPYC).", "Together these used 4.9 vCPU-minutes."]}}